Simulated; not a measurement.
{"formula": "KI", "space_group": "Fm-3m", "property": "sound speeds, the Debye temperature, and rough estimates of the thermal conductivity", "method": {"name": "Christoffel's equation for sound, starting from the crystal as relaxed in rev-vdW-DF2", "program": "VASP 6.6.1", "run_in": "rev-vdW-DF2", "by_quantity": ["Debye temperature, longitudinal speed of sound, transverse speed of sound: rev-vdW-DF2, from the elastic constants"], "in_general": "The elastic constants, from strained cells in the ground state's own method, give the speeds and the Debye temperature. Cahill's model gives the conductivity of a glass, and Slack's formula a rough one for the crystal, with no scattering calculated and the anharmonicity guessed from Poisson's ratio. In our test on 51 measured crystals, with r²SCAN's elastic constants, Slack's was typically off by a factor of 2.6, either way. The ground state's own program gives the stresses. Our own scripts fit the elastic constants to them, and apply the published formulas."}, "structure": {"cell": {"a": 7.025}, "sites": [["K", "4a", 0, 0, 0], ["I", "4b", 0.5, 0.5, 0.5]], "relaxed_in": "rev-vdW-DF2", "starting_structure": "a measured one from the Crystallography Open Database"}, "values": {"longitudinal_sound_speed_of_a_polycrystal_in_km/s": 2.63, "shear_sound_speed_of_a_polycrystal_in_km/s": 1.46, "Debye_mean_of_the_sound_speeds_in_km/s": 1.54, "highest_sound_speed_in_any_direction_in_km/s": 3.23, "lowest_sound_speed_in_any_direction_in_km/s": 1.07, "acoustic_impedance_of_a_polycrystal_in_MRayl": 8.4, "Debye_temperature_from_the_elastic_constants_in_K": 130, "least_lattice_thermal_conductivity_at_300_K_by_Cahill's_model_in_W/(m_K)": 0.25, "lattice_thermal_conductivity_at_300_K_by_Slack's_formula_in_W/(m_K)": 1.6}, "notes_on_the_results": {"notes": ["Sound, from the elastic constants by VASP's rev-vdW-DF2: in a polycrystal 2.63 km/s lengthwise and 1.46 in shear, from a bulk modulus of 12.9 GPa, a shear modulus of 6.8 GPa and a density of 3.18 g/cm³. Its acoustic impedance is 8.4 MRayl.", "The three waves' speeds in km/s are 3.23, 1.07 and 1.07 along a. Over all directions they range from 1.07 to 3.23.", "Debye temperature: 130 K, from a mean speed of 1.54 km/s, which is over the single crystal's directions and weights the slowest waves most.", "Cahill's model gives 0.25 W/(m K) at 300 K for the conductivity that its lattice would have as a glass, which is roughly the least that it could have.", "Slack's formula gives 1.6 W/(m K) at 300 K, for 2 atoms in the primitive cell and a Grüneisen parameter of 1.64, which is only guessed from Poisson's ratio, 0.28. No scattering of phonons was calculated."]}, "run_times": {"this_calculation": ["The learned potential PET-OMat, finite-difference Hessian to precondition DFT's relaxation, 2 runs (2 atoms): 1 s each on 4 vCPUs (AMD EPYC).", "VASP, rev-vdW-DF2 relaxation in a fixed cell for the elastic constants, 2 runs (2 atoms, 6×6×6 k-mesh, 1 step): 18 to 37 s each on 16 vCPUs.", "Together these used 15 vCPU-minutes."]}}